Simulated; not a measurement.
{"formula": "Y4Mo4O11", "space_group": "Pbam", "property": "electric field gradients and quadrupole couplings", "method": {"name": "r²SCAN+U (U = 2.7 eV on Mo)", "program": "dft", "known_error": "In our tests on 74 crystals, none a known magnet or with a U, 83 quadrupole couplings lay typically 10% from the measured ones, but small ones can be far off, and in four salts with nearly degenerate d orbitals Fe's Mössbauer splittings were mostly 1.6 to 3 times too large."}, "notes": ["The gradients are for atoms at rest. Vzz is the tensor's principal value of largest size. A coupling is the size of eQVzz/h, for the isotope's tabulated quadrupole moment Q (Stone, IAEA, INDC(NDS)-0833, 2021). A site's number counts its element's sites in the structure's order.", "The remaining notes are on the crystal's structure and ground state.", "The gap in r²SCAN+U may be too narrow, but a U on Mo or W can also open a gap in a crystal that is really a metal.", "r²SCAN+U can choose the wrong magnetic order, or give one to a crystal that really has none."], "caution": "Some of these results are doubtful; see the notes after them.", "values": {"sites": {"Y1": {"Vzz_1e21_V_per_m2": 2.55, "asymmetry": 0.76}, "Y2": {"Vzz_1e21_V_per_m2": 6.02, "asymmetry": 0.37}, "Y3": {"Vzz_1e21_V_per_m2": 7.71, "asymmetry": 0.96}, "Y4": {"Vzz_1e21_V_per_m2": -8.51, "asymmetry": 0.84}, "Mo1": {"Vzz_1e21_V_per_m2": -2.0, "asymmetry": 0.16, "isotope": "95Mo", "quadrupole_coupling_size_MHz": 1.06, "highest_NQR_line_MHz": 0.318}, "Mo2": {"Vzz_1e21_V_per_m2": 3.42, "asymmetry": 0.85, "isotope": "95Mo", "quadrupole_coupling_size_MHz": 1.82, "highest_NQR_line_MHz": 0.493}, "Mo3": {"Vzz_1e21_V_per_m2": 3.27, "asymmetry": 1.0, "isotope": "95Mo", "quadrupole_coupling_size_MHz": 1.74, "highest_NQR_line_MHz": 0.46}, "O1": {"Vzz_1e21_V_per_m2": -0.98, "asymmetry": 0.62, "isotope": "17O", "quadrupole_coupling_size_MHz": 0.605, "highest_NQR_line_MHz": 0.17}, "O2": {"Vzz_1e21_V_per_m2": 1.37, "asymmetry": 0.68, "Vzz_axis": "at 77° to its shortest bond (to Mo)", "isotope": "17O", "quadrupole_coupling_size_MHz": 0.846, "highest_NQR_line_MHz": 0.236}, "O3": {"Vzz_1e21_V_per_m2": 1.3, "asymmetry": 0.64, "Vzz_axis": "at 68° to its shortest bond (to Mo)", "isotope": "17O", "quadrupole_coupling_size_MHz": 0.805, "highest_NQR_line_MHz": 0.226}, "O4": {"Vzz_1e21_V_per_m2": 1.39, "asymmetry": 0.27, "Vzz_axis": "at 50° to its shortest bond (to Mo)", "isotope": "17O", "quadrupole_coupling_size_MHz": 0.859, "highest_NQR_line_MHz": 0.254}, "O5": {"Vzz_1e21_V_per_m2": 1.22, "asymmetry": 0.31, "Vzz_axis": "at 44° to its shortest bond (to Mo)", "isotope": "17O", "quadrupole_coupling_size_MHz": 0.755, "highest_NQR_line_MHz": 0.222}, "O6": {"Vzz_1e21_V_per_m2": 1.27, "asymmetry": 0.64, "isotope": "17O", "quadrupole_coupling_size_MHz": 0.785, "highest_NQR_line_MHz": 0.22}, "O7": {"Vzz_1e21_V_per_m2": -4.07, "asymmetry": 0.42, "isotope": "17O", "quadrupole_coupling_size_MHz": 2.52, "highest_NQR_line_MHz": 0.732}, "O8": {"Vzz_1e21_V_per_m2": 4.34, "asymmetry": 0.57, "Vzz_axis": "towards a neighbouring Mo", "isotope": "17O", "quadrupole_coupling_size_MHz": 2.69, "highest_NQR_line_MHz": 0.764}}}, "structure": {"cell": {"a": 10.779, "b": 16.025, "c": 5.792}, "sites": [["Y", "4g", 0.0804, 0.0977, 0], ["Y", "4g", 0.1785, 0.7752, 0], ["Y", "4h", 0.1015, 0.2356, 0.5], ["Y", "4h", 0.1112, 0.9207, 0.5], ["Mo", "4g", 0.0995, 0.4276, 0], ["Mo", "4h", 0.0946, 0.4329, 0.5], ["Mo", "8i", 0.1374, 0.5879, 0.2528], ["O", "4e", 0, 0, 0.2524], ["O", "4g", 0.0469, 0.6589, 0], ["O", "4g", 0.2364, 0.5205, 0], ["O", "4h", 0.0407, 0.6579, 0.5], ["O", "4h", 0.2377, 0.5198, 0.5], ["O", "8i", 0.0349, 0.8269, 0.251], ["O", "8i", 0.1946, 0.3593, 0.2585], ["O", "8i", 0.2271, 0.1748, 0.2375]], "relaxed_in": "r²SCAN+U (U = 2.7 eV on Mo)", "starting_structure": "a measured one from the Crystallography Open Database"}, "ground_state": {"method": "r²SCAN+U", "program": "dft", "energy_above_hull_meV_per_atom": 107, "magnetic_order": "antiferromagnetic"}, "notes_on_the_results": {"notes": ["By Löwdin's projections, O4's p orbital along the axis of Vzz holds 1.63 electrons, and the two across it 1.66 each on average; O7's p orbital along the axis of Vzz holds 1.75 electrons, and the two across it 1.63 each on average; O8's p orbital along the axis of Vzz holds 1.59 electrons, and the two across it 1.71 each on average. These counts move charge from anions to cations, so they compare only between sites with like neighbours, and to about 0.03 electron. In our tests an imbalance of under 0.2 electron followed the gradient poorly.", "The gradients are those of the magnetic state, whose order, uneven filling of the orbitals or slight distortion can give a site a gradient or an asymmetry that the structure's symmetry forbids. Where it makes a site's atoms differ, the largest is given. Vzz runs from +2.88 to +3.27 at Mo3. An NQR line leaves out the hyperfine field of that order, which would split it.", "Where the asymmetry is near 1, Vzz's sign and axis say little.", "The remaining notes are on the crystal's structure and ground state.", "The lowest calculated mixture of competing phases rests on the fitted energy of Mo, with which that metal's compounds are usually off by 0.1 eV for each of its atoms, and seldom by over 0.3. Alloys and other metal-rich compounds of Mo are left out in r²SCAN+U, and one of them might lower the mixture.", "In its magnetic order, a distortion shifts atoms by up to 0.03 Å, which is averaged out in the structure that is given.", "The electrons with a U may settle in several states, and this is the lowest that a search found in this cell.", "A U works against bonds between atoms of Mo or W, and favours moments in their place: in our tests with r²SCAN, it removed the pairs of MoO₂'s measured structure, and took the real La₂Mo₂O₇ from 9 to 67 meV per atom above the hull. Here such atoms have moments and lie near enough to bond, so those moments, the structure and any gap may be false, and the crystal may seem more stable than it is."]}, "run_times": {"this_property": ["r²SCAN+U single point with electric field gradients (76 atoms, 40 k-points, spin-polarised): 9.9 min on 16 vCPUs (AMD EPYC).", "r²SCAN+U single point (76 atoms, 40 k-points, spin-polarised): 10 min on 16 vCPUs (AMD EPYC).", "Together these used 5.4 vCPU-hours."]}}